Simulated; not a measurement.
{"formula": "NaNb3O8", "space_group": "Ibam", "property": "Seebeck coefficient against doping and temperature", "of": {"carriers": "electrons"}, "method": {"name": "Boltzmann equation at a constant relaxation time, on r²SCAN's bands with spin–orbit coupling", "program": "The DFT code and BoltzTraP2 26.3.1", "known_error": "In our only tests with gaps over 1 eV in r²SCAN, on three oxides and TiCoSb, whose gaps reach 2.2 eV, it fell short of all 14 measured coefficients, typically by a third."}, "notes": ["BoltzTraP2 interpolated the bands from 311 k-points that symmetry leaves distinct, and misses further points near the edges by about 1 meV.", "Each mass is that of one parabolic band with as many electrons and the same conductivity or Seebeck coefficient.", "The values without an axis are for grains of all orientations side by side.", "While one sign of carrier conducts, the coefficient depends on how the relaxation time changes with energy, and not on its length. The second set of values has scattering in proportion to the density of states, which in doped crystals missed measurements by more, nearly always falling short, and sometimes had the wrong sign.", "The highest power factor is sought among the dopings of 10¹⁷ to 10²¹ per cm³ that give the coefficient the carriers' own sign, and leave the Fermi level within 0.5 eV of the gap.", "Doping only moves the Fermi level in the static crystal's bands, which is crude at 10²¹ per cm³. Phonon drag and polarons are left out, and whether the crystal can be so doped or so heated isn't calculated.", "The remaining notes are on the crystal's structure and ground state.", "A real form can lie above another if it is made at high pressure or temperature. DFT can also misrank two forms, as r²SCAN puts rutile above anatase, and hcp Co above bcc.", "The gap in r²SCAN is typically 20 to 30% too narrow, by our tests."], "structure": {"cell": {"a": 7.35, "b": 10.272, "c": 7.089}, "sites": [["Na", "4a", 0, 0, 0.25], ["Nb", "4b", 0.5, 0, 0.25], ["Nb", "8j", 0.2467, 0.2371, 0], ["O", "8j", 0.0183, 0.1653, 0], ["O", "8j", 0.1038, 0.5789, 0], ["O", "16k", 0.1992, 0.3619, 0.1995]], "relaxed_in": "r²SCAN", "starting_structure": "a measured one from the Crystallography Open Database"}, "values": {"net_doping_per_cm3": [1e+18, 1e+19, 1e+20, 1e+21], "seebeck_coefficient_microvolt_per_K": {"300 K": [-607, -409, -213, -60], "600 K": [-680, -482, -285, -106], "900 K": [-721, -523, -326, -135]}, "seebeck_coefficient_with_scattering_by_density_of_states_microvolt_per_K": {"300 K": [-581, -383, -190, -37], "600 K": [-648, -450, -253, -73], "900 K": [-686, -488, -290, -99]}, "seebeck_coefficient_by_axis_microvolt_per_K": {"a": {"300 K": [-602, -404, -208, -52], "600 K": [-671, -472, -275, -92], "900 K": [-707, -509, -311, -117]}, "b": {"300 K": [-610, -411, -215, -66], "600 K": [-686, -488, -292, -116], "900 K": [-732, -534, -336, -148]}, "c": {"300 K": [-632, -433, -237, -78], "600 K": [-711, -513, -316, -132], "900 K": [-753, -555, -357, -163]}}, "conductivity_over_relaxation_time_1e18_per_ohm_m_s": {"300 K": [0.017, 0.17, 1.7, 15], "600 K": [0.016, 0.16, 1.6, 15], "900 K": [0.015, 0.15, 1.5, 13]}, "conductivity_over_relaxation_time_by_axis_1e18_per_ohm_m_s": {"a": {"300 K": [0.032, 0.32, 3.1, 26], "600 K": [0.028, 0.28, 2.8, 24], "900 K": [0.025, 0.25, 2.4, 20]}, "b": {"300 K": [0.014, 0.14, 1.4, 13], "600 K": [0.014, 0.14, 1.4, 13], "900 K": [0.013, 0.13, 1.3, 12]}, "c": {"300 K": [0.0054, 0.054, 0.57, 7.0], "600 K": [0.0064, 0.064, 0.65, 7.3], "900 K": [0.0068, 0.068, 0.68, 7.1]}}, "fermi_level_above_the_conduction_band_bottom_eV": {"300 K": [-0.12, -0.06, 0.0, 0.15], "600 K": [-0.29, -0.17, -0.05, 0.13], "900 K": [-0.48, -0.31, -0.12, 0.11]}, "conductivity_mass_in_electron_masses": {"300 K": [1.7, 1.7, 1.7, 1.8], "600 K": [1.8, 1.8, 1.8, 1.9], "900 K": [1.9, 1.9, 1.9, 2.1]}, "seebeck_mass_in_electron_masses": {"300 K": [2.4, 2.4, 2.3, 2.0], "600 K": [2.1, 2.1, 2.1, 1.9], "900 K": [1.9, 1.9, 1.9, 1.8]}, "highest_power_factor_over_relaxation_time_1e10_W_per_m_K2_s": {"300 K": 8.3, "600 K": 18, "900 K": 26}, "doping_at_that_power_factor_per_cm3": {"300 K": 2e+20, "600 K": 5e+20, "900 K": 6e+20}, "seebeck_coefficient_at_that_power_factor_microvolt_per_K": {"300 K": -157, "600 K": -160, "900 K": -175}, "gap_of_these_bands_eV": 2.77}, "ground_state": {"method": "r²SCAN", "program": "dft", "energy_above_hull_meV_per_atom": 13, "magnetic_order": "none"}, "notes_on_the_results": {"notes": ["The bands have a gap of 2.77 eV, against a gap of 2.77 eV without spin–orbit coupling.", "Within 0.3 eV of their bottom, the conduction bands have minima at the zone-boundary point k = (0, 1, 0) (one valley). Here k is in the reciprocal axes of the conventional cell. Valleys with a barrier of under 15 meV between them count as one.", "The remaining notes are on the crystal's structure and ground state.", "The crystal lies 13 meV per atom above another structure of this formula, one built by analogy with a form of LiNb₃O₈, in space group P2_1/c."]}, "run_times": {"this_property": ["r²SCAN+SOC single point with band energies, 3 runs (24 atoms, 45 k-points): from 24 s (bands at 30 k-points) to 78 s (bands at 178 k-points) on 16 vCPUs (AMD EPYC), summing to 2.6 min.", "BoltzTraP2, band interpolation and Boltzmann transport (24 atoms, 20 bands, 311 irreducible k-points): 7 s on 4 vCPUs (Intel Xeon).", "BoltzTraP2, band interpolation and search for valleys (24 atoms, 20 bands, 311 irreducible k-points): 4 s on 4 vCPUs (Intel Xeon).", "Together these used 43 vCPU-minutes."]}}